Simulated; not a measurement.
{"formula": "Cs3SbS3", "space_group": "P2_13", "property": "piezoelectric response", "method": {"name": "r²SCAN+rVV10, from the Berry phases and stresses of strained cells, the Born charges and the vibrations at Γ, at 0 K, with the response to a field in r²SCAN", "program": "dft", "known_error": "In our tests of r²SCAN on three crystals like wurtzite, d₃₃ was 2 to 20% from the measured one, and a soft crystal's coefficients, or those whose electrons' and atoms' parts largely cancel, can be much further off."}, "notes": ["The coefficients are the independent ones of one domain, in Voigt's notation, with x along a and y in the plane of a and b. e is for a held strain, and d for a free crystal. Both change sign in the inverted crystal.", "The values leave out spin–orbit coupling.", "The remaining notes are on the crystal's structure and ground state.", "The gap in r²SCAN+rVV10 is typically 20 to 30% too narrow, by our tests."], "caution": "Some of these results are doubtful; see the notes after them.", "structure": {"cell": {"a": 10.214}, "sites": [["Cs", "4a", 0.0595, 0.0595, 0.0595], ["Cs", "4a", 0.5636, 0.5636, 0.5636], ["Cs", "4a", 0.8197, 0.8197, 0.8197], ["Sb", "4a", 0.279, 0.279, 0.279], ["S", "12b", 0.0515, 0.2582, 0.3467]], "relaxed_in": "r²SCAN+rVV10", "starting_structure": "a calculated one from the Materials Project"}, "values": {"largest_longitudinal_e_C_per_m2": 0.05, "largest_longitudinal_d_pC_per_N": 4.0, "largest_shear_d_pC_per_N": 6.9, "size_of_hydrostatic_d_pC_per_N": 0.0, "largest_longitudinal_g_mV_m_per_N": 52.8, "largest_thickness_coupling_k2_percent": 0.1, "largest_shear_thickness_coupling_k2_percent": 0.4, "largest_clamped_film_e31f_C_per_m2": 0.05, "largest_harvesting_figure_GPa": 0.03, "e_C_per_m2": {"e14": 0.04}, "d_pC_per_N": {"d14": 6.9}, "elastic_constants_GPa": {"C11": 23.9, "C12": 10.6, "C44": 6.0}}, "ground_state": {"method": "r²SCAN+rVV10", "program": "dft", "energy_above_hull_meV_per_atom": 0, "magnetic_order": "none"}, "notes_on_the_results": {"notes": ["The longitudinal e is largest in size along [111], at +0.05 C/m². Of that, 0.00 comes from the electrons with the atoms held, and +0.05 from the atoms' shifts, to which the vibration at 300 cm⁻¹ (76% S and 24% Sb, by kinetic energy) gives +0.06.", "A plate's most nearly longitudinal thickness vibration has a coupling k² of up to 0.1%, with the plate's normal along [111]. Along it, the static permittivity with the cell held is 8.5, and the stiffness against stretching is 23 GPa. A shear thickness vibration's k² is up to 0.4%, with the normal along (x, y, z) = (0.71, 0.00, 0.71). Its motion is along (x, y, z) = (0.00, 1.00, 0.00), with an e of 0.04 C/m² in size and a stiffness at zero field of 6.0 GPa. The static permittivity along that normal is 8.5.", "In a film that its substrate holds in the plane, the transverse coefficient e₃₁,f, which is the charge on its faces for a stretch in the plane, is up to 0.05 C/m² in size, with the film's normal along (x, y, z) = (0.45, 0.45, 0.77). With that normal, e₃₁,f is −0.05 C/m² for a stretch along (x, y, z) = (0.71, −0.71, 0.00), against −0.03 for one across that. Of the −0.05, 0.00 comes from the electrons with the atoms held, and −0.05 from the atoms' shifts, to which the vibration at 300 cm⁻¹ (76% S and 24% Sb, by kinetic energy) gives −0.06. The harvesting figure e₃₁,f²/ε is under 0.1 GPa.", "In size, the largest longitudinal d is 4.0 pC/N, along [111]. The largest voltage coefficient g of a plate with electrodes on its faces, which is d over the free crystal's permittivity, both along its normal, is 52.8 mV m/N, along [111]. The largest shear coefficient of any cut is 6.9 pC/N in size, with the field along [001], and the shear in the plane normal to the field. The crystal isn't polar, so an equal pressure on all sides gives no polarisation.", "No total e here reaches 0.1 C/m², and two programs' values can differ by 0.02 C/m², so e and the figures that follow from it are rough.", "The remaining notes are on the crystal's structure and ground state.", "Learned potentials relaxed some other structures of this formula and put them higher, and DFT didn't calculate them, so one may still be lower."]}, "run_times": {"this_property": ["r²SCAN+rVV10 finite-difference Γ-point phonons with their ground state (28 atoms, 3×3×3 k-mesh): 3.0 min on 16 vCPUs (AMD EPYC).", "r²SCAN DFPT permittivity and Born charges with their ground state (28 atoms, 3×3×3 k-mesh, further k-points of its own for the field's response): 33 s on 16 vCPUs (AMD EPYC).", "r²SCAN+rVV10 single point with Berry-phase polarisation (28 atoms, 3×3×3 k-mesh): 39 s on 4 vCPUs (Intel Xeon).", "r²SCAN+rVV10 single point with Berry-phase polarisation, 2 runs (28 atoms, 3×3×3 k-mesh): 16 to 21 s each on 16 vCPUs (AMD EPYC).", "Together these used 70 vCPU-minutes."]}}